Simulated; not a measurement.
{"formula": "Y2Se3", "space_group": "Fddd", "property": "point defect", "of": {"defect": "interstitial Li"}, "method": {"name": "r²SCAN+rVV10 supercell at one k-point, searched from several starting structures in PBEsol, corrected for its size, and set against HSE06's band edges", "program": "VASP 6.6.1, with our DFT code for the band edges and the permittivity, and pydefect 0.10.1 for the correction"}, "notes": ["Charges from +1 to −1 were calculated, in a supercell of 60 atoms whose images lie 11.5 Å apart. There, at one mean-value k-point, away from Γ, VASP relaxed eight defect structures with PBEsol, and then, with r²SCAN+rVV10, the best at each charge that the defect held. A relaxation stops, often at its first step in the second functional, once it is predicted to gain under 4 meV more in the first or 8 meV in the second, and that gain is counted. One that runs out of steps may have up to 50 meV left. The size correction (after Kumagai and Oba) uses a static permittivity of 14.3 to 15.1 by axis.", "Only its likeliest places were calculated, so a lower one may have been missed. Only the nearest neighbours are listed, so longer bonds may be left out.", "The remaining notes are on the crystal's structure and ground state.", "The gap in r²SCAN+rVV10 is typically 20 to 30% too narrow, by our tests."], "values": {"host_band_gap_eV": 2.07, "stable_charges": [1, 0], "transition_levels": [{"charges": "+1/0", "above_valence_band_eV": 2.05, "below_conduction_band_eV": 0.03, "kind": "shallow donor"}], "formation_energy_with_fermi_level_at_valence_band_top_eV": {"+1": -2.08, "0": -0.04}, "formation_energy_with_fermi_level_in_mid_gap_eV": -1.05, "growth_for_these_energies": {"favours_the_defect": "most", "chemical_potentials_from_elements_at_0_K_eV": {"Li": -1.22}, "in_equilibrium_with": ["solid Y₃Se₄ (structure by analogy)", "solid LiYSe₂ from the Materials Project"]}}, "structure": {"origin_choice": 2, "cell": {"a": 8.176, "b": 11.46, "c": 24.404}, "sites": [["Y", "16g", 0.125, 0.125, 0.0409], ["Y", "16g", 0.125, 0.125, 0.3779], ["Se", "16e", 0.368, 0.125, 0.125], ["Se", "32h", 0.1178, 0.3729, 0.2063]], "relaxed_in": "r²SCAN+rVV10", "starting_structure": "a calculated one from the Materials Project"}, "ground_state": {"method": "r²SCAN+rVV10", "program": "our DFT code", "energy_above_hull_meV_per_atom": 0, "magnetic_order": "none"}, "notes_on_the_results": {"notes": ["Aligned by the mean electrostatic potential, HSE06's valence-band top lies 0.26 eV below r²SCAN+rVV10's, and its conduction-band bottom 0.16 eV above r²SCAN+rVV10's, whose gap is 1.65 eV with the supercell's settings. Unless it is said below, a deep level stays put while those edges move, so its depth changes by that edge's shift.", "The level (+1/0) is shallow: no deeper state of its electron was found by a search that began in PBEsol, and a hydrogen-like model with a calculated band mass of 0.46 free-electron masses binds it by roughly 0.028 eV.", "At a charge of +1, it has 6 Se at 2.80 to 2.97 Å.", "From its element at 0 K, whatever else that would form, it costs 1.22 eV less.", "When neutral it costs about nothing, so it mixes freely with the host."], "on_the_method": {"known_error": "This sort of defect wasn't checked systematically, but donors' levels deeper than 0.1 eV were 0.4 eV from measured ones on average, and anion vacancies' 0.6 eV; formation energies were 0.5 eV off for Schottky and Frenkel pairs, nearly all in halides, and a like calculation of neutral oxygen vacancies was 0.8 eV off."}}, "run_times": {"this_property": ["Our DFT code, r²SCAN single point (20 atoms, 25 k-points): 19 s on 4 vCPUs (AMD EPYC).", "Our DFT code, r²SCAN single point (20 atoms, 96 k-points): 13 s on 16 vCPUs (AMD EPYC).", "Our DFT code, r²SCAN single point with band energies (20 atoms, 25 k-points, bands at 33 k-points): 14 s on 16 vCPUs (AMD EPYC).", "Our DFT code, r²SCAN single point with band energies (20 atoms, 25 k-points, bands at 8 k-points): 22 s on 4 vCPUs (AMD EPYC).", "Our DFT code, HSE06 single point with band energies (20 atoms, 25 k-points, bands at 1 k-point): 2.8 min on 32 vCPUs (AMD EPYC).", "Our DFT code, r²SCAN single point with band energies (20 atoms, 32 k-points, bands at 4 k-points): 20 s on 4 vCPUs (AMD EPYC).", "Our DFT code, r²SCAN DFPT Γ-point phonons, permittivity and Born charges with their ground state (20 atoms, 32 k-points, further k-points of its own for the field's response): 2.4 min on 16 vCPUs (AMD EPYC).", "pydefect, finite-size charge corrections, 8 runs: 2 to 3 s each on 4 vCPUs (AMD EPYC), summing to 22 s.", "Its runs, timed or not, include those on the perfect crystal, and any on an element, but not those behind its hull of competing phases."]}}